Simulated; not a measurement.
{"formula": "Ca2WO5", "space_group": "C2", "property": "piezoelectric response", "method": {"name": "r²SCAN, from the Berry phases and stresses of strained cells, the Born charges and the vibrations at Γ, at 0 K", "program": "dft", "known_error": "In our tests of r²SCAN on three crystals like wurtzite, d₃₃ was 2 to 20% from the measured one, and a soft crystal's coefficients, or those whose electrons' and atoms' parts largely cancel, can be much further off."}, "notes": ["The coefficients are the independent ones of one domain, in Voigt's notation, with x along a and y in the plane of a and b. e is for a held strain, and d for a free crystal.", "The values leave out spin–orbit coupling.", "The remaining notes are on the crystal's structure and ground state.", "In a wide-gap oxide of Ti, V, Nb, Ta, Mo or W, the gap in r²SCAN is typically 0 to 15% below the measured edge of absorption, by our tests."], "caution": "The crystal's structure or ground state is in some doubt; see the notes after the results.", "values": {"largest_longitudinal_e_C_per_m2": 0.98, "largest_longitudinal_d_pC_per_N": 19.0, "largest_shear_d_pC_per_N": 22.4, "size_of_hydrostatic_d_pC_per_N": 5.8, "largest_longitudinal_g_mV_m_per_N": 235, "largest_thickness_coupling_k2_percent": 13.4, "largest_shear_thickness_coupling_k2_percent": 11.4, "largest_clamped_film_e31f_C_per_m2": 0.89, "largest_harvesting_figure_GPa": 11.1, "e_C_per_m2": {"e14": -0.04, "e16": 0.02, "e21": 0.02, "e22": 0.98, "e23": -0.18, "e25": 0.11, "e34": -0.01, "e36": -0.04}, "d_pC_per_N": {"d14": -2.6, "d16": 0.5, "d21": -6.7, "d22": 19.0, "d23": -6.5, "d25": -5.9, "d34": -1.0, "d36": -1.1}, "elastic_constants_GPa": {"C11": 127, "C12": 59.8, "C13": 60.0, "C22": 100, "C23": 72.2, "C33": 190, "C44": 14.6, "C55": 52.5, "C66": 39.4, "C15": -20.6, "C25": 9.6, "C35": -14.2, "C46": -1.2}}, "structure": {"cell": {"a": 10.569, "b": 4.235, "c": 6.499, "beta": 124.26}, "sites": [["Ca", "4c", 0.1921, 0, 0.7394], ["W", "2a", 0, 0.0601, 0], ["O", "2a", 0, 0.4825, 0], ["O", "4c", 0.0452, 0.9807, 0.3191], ["O", "4c", 0.2108, -0.0009, 0.1251]], "relaxed_in": "r²SCAN", "starting_structure": "a calculated one from the Alexandria database"}, "ground_state": {"method": "r²SCAN", "program": "dft", "energy_above_hull_meV_per_atom": 71, "magnetic_order": "none"}, "notes_on_the_results": {"notes": ["The longitudinal e is largest in size along b, at +0.98 C/m². Of that, −0.19 comes from the electrons with the atoms held, and +1.17 from the atoms' shifts, to which the vibration at 749 cm⁻¹ (94% O, by kinetic energy) gives +0.85.", "A plate's most nearly longitudinal thickness vibration has a coupling k² of up to 13.4%, with the plate's normal along b. Along it, the static permittivity with the cell held is 7.0, and the stiffness against stretching is 100 GPa. A shear thickness vibration's k² is up to 11.4%, with the normal along (x, y, z) = (0.33, 0.85, 0.42).", "In a film that its substrate holds in the plane, the transverse coefficient e₃₁,f, which is the charge on its faces for a stretch in the plane, is up to 0.89 C/m² in size, with the film's normal along b. The harvesting figure e₃₁,f²/ε is up to 11.1 GPa, with the normal along b, where the film's relative permittivity is 8.0.", "In size, the largest longitudinal d is 19.0 pC/N, along b. The largest voltage coefficient g of a plate with electrodes on its faces, which is d over the free crystal's permittivity, both along its normal, is 235 mV m/N, along b. The largest shear coefficient of any cut is 22.4 pC/N in size, with the field along (x, y, z) = (0.40, 0.82, 0.40), and the shear in a plane that contains the field. The hydrostatic coefficient, which is the polarisation that an equal pressure on all sides gives, is 5.8 pC/N in size. For a field along the polar axis, in whichever sense gives the larger result, the least of the three principal strain coefficients is −9.5 pC/N.", "The remaining notes are on the crystal's structure and ground state.", "Another structure of this formula, one from the Materials Project in space group P2_1/c, lies 29 meV per atom below the crystal."]}, "run_times": {"this_property": ["r²SCAN DFPT Γ-point phonons, permittivity and Born charges with their ground state (8 atoms, 72 k-points, 96-point k-mesh for the field's response in a reduced basis): 3.4 min on 16 vCPUs (AMD EPYC).", "r²SCAN single point with Berry-phase polarisation, 9 runs (8 atoms, 6×6×6 k-mesh): 27 to 49 s each on 4 vCPUs, summing to 5.5 min.", "Together these used 77 vCPU-minutes."]}}